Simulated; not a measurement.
{"formula": "Ba2SrHf2O7", "space_group": "I4/mmm", "property": "phonon spectrum", "method": {"name": "harmonic phonons by finite displacements in r²SCAN", "program": "Our DFT code for the forces and phonopy 4.13 for the interpolation, with our own scripts for the force constants and sums", "known_error": "In our tests of r²SCAN, 11 of 136 crystals with a measured structure had an imaginary mode, and in 7 crystals whose lowest mode was at 20i to 73i cm⁻¹, VASP's lay within 9 cm⁻¹ of it."}, "notes": ["The force constants are from frozen waves at 4 distinct wavevectors, on a superlattice that is at least 8 Å across.", "The LO–TO splitting is from Born charges and ε∞ found by perturbation theory in our DFT code with r²SCAN.", "The optical frequencies at Γ are without the shift of the longitudinal modes.", "The zone's boundary is listed only where a wave doubles the cell.", "The dispersion's lines are in the reciprocal axes of the conventional cell, and run from Γ up to the wave that doubles the primitive cell. A point with * is interpolated, which is least sure for the lowest branches, and can make a real mode imaginary. At ζ = 0 the longitudinal modes have their shift for that direction. On a superlattice under 10 Å across, a low mode with * can be off by half or more, as one was in our test of HfVGe.", "A negative frequency is an imaginary one.", "Wavevectors q are in the reciprocal axes of the conventional cell.", "The values leave out spin–orbit coupling.", "The remaining notes are on the crystal's structure and ground state.", "The gap in r²SCAN is typically 20 to 30% too narrow, by our tests."], "caution": "Some of these results are doubtful; see the notes after them.", "structure": {"cell": {"a": 4.145, "c": 21.689}, "sites": [["Ba", "4e", 0, 0, 0.1856], ["Sr", "2a", 0, 0, 0], ["Hf", "4e", 0, 0, 0.4048], ["O", "2b", 0, 0, 0.5], ["O", "4e", 0, 0, 0.3082], ["O", "8g", 0, 0.5, 0.093]], "relaxed_in": "r²SCAN", "starting_structure": "a calculated one from the Alexandria database"}, "values": {"has_imaginary_modes": true, "most_imaginary_frequency_cm-1": -96, "most_imaginary_at": "q = (1/2, 1/2, 0)", "highest_frequency_cm-1": 834, "optical_frequencies_at_gamma_cm-1": [39, 39, 60, 60, 96, 96, 108, 108, 112, 131, 148, 159, 168, 168, 199, 199, 201, 201, 210, 210, 222, 236, 236, 238, 258, 399, 469, 537, 553, 553, 560, 560, 741], "highest_longitudinal_frequency_at_gamma_cm-1": 771, "frequencies_at_zone_boundary_cm-1": {"q = (1/2, 1/2, 0)": [-96, -82, -78, -63, 63, 67, 85, 87, 96, 96, 110, 112, 112, 128, 140, 166, 169, 185, 198, 243, 248, 278, 288, 320, 324, 380, 381, 389, 403, 441, 458, 595, 615, 620, 816, 834], "q = (1/2, 0, 1/2)": [-66, 63, 73, 76, 81, 81, 82, 94, 98, 99, 110, 131, 143, 165, 179, 187, 188, 191, 222, 224, 245, 249, 274, 275, 307, 316, 366, 370, 414, 463, 479, 541, 548, 607, 771, 797], "q = (0, 0, 1)": [30, 30, 45, 45, 45, 45, 73, 95, 98, 98, 107, 107, 130, 152, 171, 181, 181, 191, 191, 200, 200, 203, 203, 221, 239, 241, 241, 386, 402, 535, 553, 553, 560, 560, 600, 771]}, "dispersion_cm-1": {"(ζ, 0, 0)": {"ζ = 0": [0, 0, 0, 39, 60, 60, 63, 96, 108, 108, 112, 121, 131, 148, 159, 168, 177, 199, 199, 201, 210, 210, 222, 236, 236, 238, 258, 380, 399, 469, 537, 553, 553, 560, 690, 741], "ζ = 1/2*": [-66, 62, 73, 76, 80, 81, 81, 94, 98, 99, 110, 135, 140, 170, 172, 187, 189, 191, 222, 226, 244, 249, 274, 275, 307, 316, 368, 368, 414, 462, 480, 541, 548, 607, 770, 797], "ζ = 1": [30, 30, 45, 45, 45, 45, 73, 95, 98, 98, 107, 107, 130, 152, 171, 181, 181, 191, 191, 200, 200, 203, 203, 221, 239, 241, 241, 386, 402, 535, 553, 553, 560, 560, 600, 771]}, "(ζ, ζ, 0)": {"ζ = 0": [0, 0, 0, 39, 60, 60, 63, 96, 108, 108, 112, 121, 131, 148, 159, 168, 177, 199, 199, 201, 210, 210, 222, 236, 236, 238, 258, 380, 399, 469, 537, 553, 553, 560, 690, 741], "ζ = 1/4*": [46, 67, 69, 79, 83, 88, 93, 96, 104, 111, 119, 126, 139, 142, 157, 165, 166, 169, 203, 204, 216, 237, 258, 294, 296, 338, 341, 384, 408, 455, 485, 582, 585, 590, 753, 782], "ζ = 1/2": [-96, -82, -78, -63, 63, 67, 85, 87, 96, 96, 110, 112, 112, 128, 140, 166, 169, 185, 198, 243, 248, 278, 288, 320, 324, 380, 381, 389, 403, 441, 458, 595, 615, 620, 816, 834]}, "(0, 0, ζ)": {"ζ = 0": [0, 0, 0, 39, 39, 60, 60, 96, 96, 108, 108, 131, 138, 149, 159, 168, 168, 199, 199, 201, 201, 210, 210, 222, 236, 236, 238, 391, 399, 537, 553, 553, 560, 560, 597, 771], "ζ = 1/2*": [20, 20, 39, 39, 43, 55, 55, 97, 97, 107, 107, 118, 134, 150, 167, 172, 172, 198, 198, 202, 202, 204, 204, 221, 238, 239, 239, 388, 401, 536, 553, 553, 560, 560, 598, 771], "ζ = 1": [30, 30, 45, 45, 45, 45, 73, 95, 98, 98, 107, 107, 130, 152, 171, 181, 181, 191, 191, 200, 200, 203, 203, 221, 239, 241, 241, 386, 402, 535, 553, 553, 560, 560, 600, 771]}}, "density_of_states": {"bin_width_cm-1": 50, "percent_of_modes": [2, 20, 15, 13, 11, 6, 5, 5, 3, 5, 1, 6, 2, 0, 1, 3, 1], "percent_imaginary": 2.0}, "mean_frequency_cm-1": null, "zero_point_energy_meV_per_atom": null, "vibrational_entropy_J_per_K_mol_atoms": null, "isochoric_heat_capacity_J_per_K_mol_atoms": null}, "ground_state": {"method": "r²SCAN", "program": "our DFT code", "energy_above_hull_meV_per_atom": 36, "magnetic_order": "none"}, "notes_on_the_results": {"notes": ["There are imaginary modes at 2 of the 4 wavevectors that were calculated. The lowest calculated mode is 96i cm⁻¹ at q = (1/2, 1/2, 0). It has 94% of its kinetic energy on O. O moves furthest. So the crystal would distort at 0 K, unless zero-point motion prevents it. Heat can make such a structure stable, which harmonic phonons can't show.", "The sums over the modes don't count as values, since they need every mode to be real. With every imaginary mode, which is 2.0% of all, taken as a real one of the same size, the sums over the zone give a mean frequency of 261 cm⁻¹, a zero-point energy of 48.6 meV per atom, and at 298 K an entropy of 28.6 and a heat capacity of 21.1 J/(K·mol of atoms). The lowest gap in the spectrum runs from 391 to 399 cm⁻¹."]}, "run_times": {"this_property": ["Our DFT code, r²SCAN single point, 13 runs (12 atoms, 72 k-points): 12 to 25 s each on 4 vCPUs (AMD EPYC), summing to 4.8 min.", "Our DFT code, r²SCAN single point, 26 runs (24 atoms, 36 k-points): 7 to 19 s each on 16 vCPUs, summing to 6.0 min.", "Our DFT code, r²SCAN DFPT permittivity and Born charges with their ground state (12 atoms, 64 k-points, further k-points of its own for the field's response): 14 s on 16 vCPUs (AMD EPYC).", "phonopy, phonon spectrum and thermal properties from given force constants (12 atoms): 8 s on 4 vCPUs (Intel Xeon).", "phonopy, phonon density of states from given force constants (12 atoms): 4 s on 4 vCPUs (Intel Xeon).", "phonopy, phonon dispersion from given force constants (12 atoms): 2 s on 4 vCPUs (Intel Xeon).", "Together these used 2.0 vCPU-hours."]}}